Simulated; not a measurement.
{"formula": "Sr4ScMoO8", "space_group": "P2/m", "property": "electric field gradients and quadrupole couplings", "method": {"name": "r²SCAN+U (U = 2.7 eV on Mo)", "program": "dft", "known_error": "In our tests on 74 crystals, none a known magnet or with a U, 83 quadrupole couplings lay typically 10% from the measured ones, but small ones can be far off, and in four salts with nearly degenerate d orbitals Fe's Mössbauer splittings were mostly 1.6 to 3 times too large."}, "notes": ["The gradients are for atoms at rest. Vzz is the tensor's principal value of largest size. A coupling is the size of eQVzz/h, for the isotope's tabulated quadrupole moment Q (Stone, IAEA, INDC(NDS)-0833, 2021). A site's number counts its element's sites in the structure's order.", "The gradients are those of the magnetic state, whose order, uneven filling of the orbitals or slight distortion can give a site a gradient or an asymmetry that the structure's symmetry forbids. Where it makes a site's atoms differ, the largest is given. An NQR line leaves out the hyperfine field of that order, which would split it.", "The remaining notes are on the crystal's structure and ground state.", "The gap in r²SCAN+U may be too narrow, but a U on Mo or W can also open a gap in a crystal that is really a metal.", "r²SCAN+U can choose the wrong magnetic order, or give one to a crystal that really has none.", "A U can give moments to a compound with one d electron that really has none, as it does the metal SrVO₃, and VO₂, whose ions really pair.", "With a U, an order of the d orbitals can distort a crystal far more than it really does."], "caution": "The crystal's structure or ground state is in some doubt; see the notes after the results.", "structure": {"cell": {"a": 5.594, "b": 5.672, "c": 6.946, "beta": 113.46}, "sites": [["Sr", "2m", 0.3542, 0, 0.7046], ["Sr", "2n", 0.1491, 0.5, 0.2939], ["Sc", "1a", 0, 0, 0], ["Mo", "1e", 0.5, 0.5, 0], ["O", "2m", 0.1695, 0, 0.3297], ["O", "2n", 0.3419, 0.5, 0.6805], ["O", "4o", 0.2574, 0.2566, 0.9963]], "relaxed_in": "r²SCAN+U (U = 2.7 eV on Mo)", "starting_structure": "a guess, made by putting other elements into another crystal's structure, and relaxing or resizing it with learned potentials"}, "values": {"sites": {"Sr1": {"Vzz_1e21_V_per_m2": -6.75, "asymmetry": 0.53, "isotope": "87Sr", "quadrupole_coupling_size_MHz": 49.8, "highest_NQR_line_MHz": 8.11}, "Sr2": {"Vzz_1e21_V_per_m2": -3.67, "asymmetry": 0.07, "isotope": "87Sr", "quadrupole_coupling_size_MHz": 27.1, "highest_NQR_line_MHz": 4.51}, "Sc": {"Vzz_1e21_V_per_m2": -1.57, "asymmetry": 0.07, "Vzz_axis": "towards a neighbouring O", "isotope": "45Sc", "quadrupole_coupling_size_MHz": 8.35, "highest_NQR_line_MHz": 1.79}, "Mo": {"Vzz_1e21_V_per_m2": -13.8, "asymmetry": 0.55, "isotope": "95Mo", "quadrupole_coupling_size_MHz": 7.37, "highest_NQR_line_MHz": 2.1}, "O1": {"Vzz_1e21_V_per_m2": -3.02, "asymmetry": 0.19, "isotope": "17O", "quadrupole_coupling_size_MHz": 1.87, "highest_NQR_line_MHz": 0.556}, "O2": {"Vzz_1e21_V_per_m2": -2.26, "asymmetry": 0.5, "isotope": "17O", "quadrupole_coupling_size_MHz": 1.4, "highest_NQR_line_MHz": 0.402}, "O3": {"Vzz_1e21_V_per_m2": -1.36, "asymmetry": 0.28, "isotope": "17O", "quadrupole_coupling_size_MHz": 0.844, "highest_NQR_line_MHz": 0.249}}}, "ground_state": {"method": "r²SCAN+U", "program": "dft", "energy_above_hull_meV_per_atom": 7, "magnetic_order": "antiferromagnetic", "kind_of_order_is_decided_in_this_method": false}, "notes_on_the_results": {"notes": ["The remaining notes are on the crystal's structure and ground state.", "The crystal's structure is within 0.1 Å of space group Cmmm.", "The crystal's relaxation began in space group Cmmm with 14 atoms in the primitive cell, and didn't keep that symmetry.", "The magnetic order is undecided, since the lowest states are too close to rank with confidence.", "The gap depends on the order: in r²SCAN+U and on the same k-points, another state, with a net moment of 1.0 μB per formula unit, has a gap that is 0.11 eV narrower.", "The electrons with a U may settle in several states, and this is the lowest that a search found in this cell."]}, "run_times": {"this_property": ["r²SCAN+U single point with electric field gradients (28 atoms, 120 k-points, spin-polarised): 70 s on 16 vCPUs (AMD EPYC)."]}}